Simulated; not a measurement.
{"formula": "Tl5MnCl8", "space_group": "Cmmm", "property": "band gap", "method": {"name": "HSE06, without phonons or spin–orbit coupling, but for the values that name the coupling", "program": "dft", "known_error": "In our tests on 44 magnetic insulators of 3d metals, HSE06 missed the measured gap, mostly an edge of absorption, by 0.7 eV on average, and was usually too wide."}, "notes": ["Whether the gap is direct is judged in the zone of the magnetic cell, which is twice as large as the crystal's primitive cell and folds its bands.", "HSE06 can hold up moments and open a false gap in a compound that is really a metal, as many with one d electron or a mixed valence are.", "That is with the moments along c, and is only an estimate, since a magnet's band edges may be other states in the two methods.", "The remaining notes are on the crystal's structure and ground state.", "r²SCAN+U+rVV10 can choose the wrong magnetic order, or give one to a crystal that really has none."], "caution": "The crystal's structure or ground state is in some doubt; see the notes after the results.", "structure": {"cell": {"a": 8.818, "b": 12.488, "c": 8.838}, "sites": [["Tl", "2a", 0, 0, 0], ["Tl", "8m", 0.25, 0.25, 0.2523], ["Mn", "2d", 0, 0, 0.5], ["Cl", "4i", 0, 0.2523, 0], ["Cl", "4j", 0, 0.21, 0.5], ["Cl", "8o", 0.1879, 0, 0.3152]], "relaxed_in": "r²SCAN+U+rVV10 (U = 1.7 eV on Mn)", "starting_structure": "a calculated one, made by putting other elements into a structure from the Materials Project or the Crystallography Open Database and relaxing it with the learned potential PET-OMat"}, "values": {"band_gap_eV": 0.92, "gap_type": "direct", "least_direct_gap_eV": 0.92, "band_gap_with_spin_orbit_eV": 0.92, "sizes_of_the_largest_moments_within_atomic_spheres_μB": {"Mn": 3.75}}, "ground_state": {"method": "r²SCAN+U+rVV10", "program": "dft", "energy_above_hull_meV_per_atom": 115, "band_gap_eV": 0.12, "band_gap_with_spin_orbit_eV": 0.11, "magnetic_order": "antiferromagnetic", "kind_of_order_is_decided_in_this_method": false}, "notes_on_the_results": {"notes": ["Spin–orbit coupling doesn't change the gap in r²SCAN+U+rVV10 on this structure, and so is taken not to change HSE06's.", "The coupling changes the ground state's gap by at most a third, and on average narrows its direct gaps by under a third of the least one, so the bands are taken not to be inverted by it.", "The remaining notes are on the crystal's structure and ground state.", "The magnetic order is undecided, since the lowest states are too close to rank with confidence.", "The ground state's band edges weren't searched for again with spin–orbit coupling, so its gap with that may be too wide."]}, "run_times": {"this_property": ["HSE06 single point with band energies, 3 runs (28 atoms, 9 k-points, spin-polarised): from 34 s (bands at 6 k-points) to 86 s (bands at 5 k-points) on 32 vCPUs, summing to 3.4 min.", "PBEsol+U single point, 2 runs (28 atoms, 4 k-points, spin-polarised): 11 to 17 s each on 4 vCPUs (Intel Xeon).", "PBEsol+U search for the lowest filling of the orbitals (28 atoms, 4 k-points, spin-polarised, light settings): 4.7 min on 4 vCPUs (Intel Xeon).", "Together these used 2.1 vCPU-hours."]}}